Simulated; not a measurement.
{"formula": "CeIn2GaBr6", "space_group": "P2_1/c", "property": "magnetic ground state among collinear orders", "method": {"name": "r²SCAN+U (U = 1 eV on Ce)", "program": "dft", "known_error": "On oxides and halides of Ce and uranium we have tested it on only two measured magnets, which are too few to give its error."}, "notes": ["The moments are spins alone, and a site's is that within a sphere whose radius is about 0.4 of its atom's shortest bond.", "This is the lowest state found from seven collinear starts.", "The electrons with a U may settle in several states, and this is the lowest that a search found in this cell. The moment on Ce is the spin alone, without the orbital moment, which opposes the spin and is usually larger.", "In our tests on UO₂, CeO₂ and CeF₃, the gap in r²SCAN+U was about 1 to 3 eV too narrow (against the measured gaps in Chen and Kaltsoyannis, J. Phys. Chem. C 126, 11426, 2022; Lukens et al., Chemical Science, 2023; and Itoh et al., Journal of Luminescence, 2009)."], "caution": "Some of these results are doubtful; see the notes after them.", "values": {"magnetic_order": "ferromagnetic", "kind_of_order_is_decided_in_this_method": false, "net_moment_μB_per_formula_unit": 1.0, "magnetisation_T": 0.033, "site_moments_μB": {"Ce": 1.01}}, "structure": {"cell": {"a": 7.567, "b": 8.462, "c": 13.026, "beta": 121.62}, "sites": [["Ce", "2a", 0, 0, 0], ["In", "4e", 0.299, 0.0894, 0.7646], ["Ga", "2d", 0.5, 0, 0.5], ["Br", "4e", 0.1023, 0.0484, 0.2476], ["Br", "4e", 0.2318, 0.7038, 0.0689], ["Br", "4e", 0.3731, 0.1706, 0.0486]], "relaxed_in": "r²SCAN+U (U = 1 eV on Ce)", "starting_structure": "a calculated one from the Alexandria database"}, "ground_state": {"method": "r²SCAN+U", "program": "dft", "energy_above_hull_meV_per_atom": 66}, "notes_on_the_results": {"notes": ["The magnetic order is undecided, since the lowest states are too close to rank with confidence. One of them has opposed spins and no net moment, and the values are for another. The spins lie 7.6 Å or more apart and hardly couple, so they would be paramagnetic at all but the lowest temperatures."]}}